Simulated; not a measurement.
{"formula": "Mn13Fe2", "space_group": "P-1", "property": "magnetic moments under pressure", "method": {"name": "r²SCAN, from cells of slightly less and more volume with the shape and atoms relaxed, at 0 K", "program": "dft", "known_error": "In our tests of r²SCAN on three strongly magnetic metals, the net moment's fall with pressure was within 12% of the measured one in two of them, but three times too small in YFe₂, and in 29 crystals whose d ln m/d ln V was 1 or more, another meta-GGA found no magnetic order in half, and typically differed by a factor of two in the rest."}, "notes": ["r²SCAN can give V, Cr or Mn moments that are too large, or that the real metal lacks, and may then make it far too soft. In one test, on ten metals in which a third or more of the atoms were of those elements and had at least 1 μB, three bulk moduli were 24 to 43% below the measured ones, and the rest within 18%.", "The remaining notes are on the crystal's structure and ground state.", "r²SCAN puts the magnetic metals Cr, Fe and Co too low in energy beside many of their compounds, so one that has been made can seem unstable, most of all where that element is among its competing phases.", "r²SCAN can give a metal moments that are too large, or that the real one lacks, and can choose the wrong order.", "r²SCAN's large moments on Mn made several metals' volumes over 5% too large in our tests."], "caution": "The crystal's structure or ground state is in some doubt; see the notes after the results.", "values": {"log_moment_slope_with_log_volume": 0.65, "hydrostatic_bulk_modulus_GPa": 84.1}, "structure": {"cell": {"a": 6.607, "b": 5.088, "c": 8, "alpha": 114.37, "beta": 120.25, "gamma": 78.71}, "sites": [["Mn", "1a", 0, 0, 0], ["Mn", "2i", 0.0733, 0.4633, 0.3344], ["Mn", "2i", 0.1287, 0.9347, 0.664], ["Mn", "2i", 0.1937, 0.3989, -0.0032], ["Mn", "2i", 0.3328, 0.3354, 0.6711], ["Mn", "2i", 0.3969, 0.8011, 1.0025], ["Mn", "2i", 0.4676, 0.2745, 0.3313], ["Fe", "2i", 0.2961, 0.8827, 0.3533]], "relaxed_in": "r²SCAN", "starting_structure": "a calculated one from the Alexandria database"}, "ground_state": {"method": "r²SCAN", "program": "dft", "energy_above_hull_meV_per_atom": 40, "magnetic_order": "antiferromagnetic"}, "notes_on_the_results": {"notes": ["With 2% less and more volume (steps of 0.02 in ln V), and the shape and atoms relaxed, in the same magnetic order, the pressure changes by +1.75 and −1.62 GPa, which is a bulk modulus of 84.1 GPa. Each 1% of volume changes a by 0.34%, b by 0.32% and c by 0.34%, and the angles too.", "The integral of the spin density's size, which is 3.73 μB per atom, changes by −1.34% when squeezed and by +1.28% when stretched, so d ln m/d ln V is 0.65.", "The remaining notes are on the crystal's structure and ground state.", "The crystal's relaxation moved far from the starting structure."]}, "run_times": {"this_property": ["r²SCAN relaxation in a fixed cell, 11 runs (30 atoms, 245 k-points, spin-polarised): from 67 s (1 step) to 6.3 min (4 steps) on 16 vCPUs, summing to 38 min."]}}